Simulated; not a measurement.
{"formula": "Sr3Rh2O7", "space_group": "I4/mmm", "property": "optical response and colour of a metal", "method": {"name": "r²SCAN", "program": "dft", "known_error": "In our tests on 21 metals, its reflectance near 633 nm missed the measured one by 4 percentage points in the median, but by 19 to 28 in copper, TiN and AuAl₂, and in an earlier test by 38 in VN."}, "notes": ["The spectrum is that of independent particles, without local fields or spin–orbit coupling. The free electrons' damping isn't calculated, but taken as 0.1 eV. The transitions between bands are smeared by 0.1 eV, and their lifetimes, which would smooth peaks and dips, are left out.", "A reflectance is a flat surface's at normal incidence, and the colour is that of its mirror reflection in daylight. They and ε are means over polarisations. The film is free-standing and has that mean ε, and the sunlight is AM1.5G. The sphere is far smaller than the wavelength, and a value for a range is a mean over photon energy. The dip is the lowest clear local minimum from 390 to 750 nm, and its place is only rough.", "These are the figures of the magnetic order that is given, and can change much with that order. The plasma energy and colour can be far off if the moments are false.", "The lowest plasmon is taken as the first energy at which ε₁ rises through zero with an ε₂ under 2, or under 5 if that zero is sharp.", "The remaining notes are on the crystal's structure and ground state.", "Without a U, r²SCAN can turn an insulating oxide or halide with moments into a metal.", "r²SCAN can give a metal moments that are too large, or that the real one lacks, and can choose the wrong order."], "caution": "The crystal's structure or ground state is in some doubt; see the notes after the results.", "values": {"unscreened_plasma_energy_of_free_electrons_eV": 2.99, "least_unscreened_plasma_energy_over_polarisations_eV": 0.29, "polarisation_of_plasmon_and_onset": "across c", "lowest_plasmon_eV": null, "interband_onset_eV": null, "reflectance_percent": {"450 nm": 24, "550 nm": 27, "633 nm": 25, "650 nm": 23}, "permittivity_at_633_nm": {"ε1": 5.9, "ε2": 4.0}, "dip_in_reflectance": {"wavelength_nm": 740, "reflectance_percent": 19}, "interband_ε2": {"0.5 eV": 0.86, "0.75 eV": 0.31, "1 eV": 1.3, "1.25 eV": 1.4, "1.5 eV": 2.9, "2 eV": 4.2, "3 eV": 3.5, "5 eV": 6.5}, "colour_CIELAB": {"L*": 59, "a*": -4, "b*": 3, "C*": 5}, "sunlight_absorbed_by_an_opaque_piece_percent": 68, "daylight_through_a_10_nm_film_percent": 60, "width_of_hyperbolic_range_eV": 0.68, "absorption_of_a_small_sphere_in_water_um2_per_um3": {"400 to 700 nm": 19, "700 to 1350 nm": 15}, "mean_interband_ε2_from_800_to_2500_nm": 1.2}, "structure": {"cell": {"a": 3.902, "c": 20.579}, "sites": [["Sr", "2a", 0, 0, 0], ["Sr", "4e", 0, 0, 0.1846], ["Rh", "4e", 0, 0, 0.4007], ["O", "2b", 0, 0, 0.5], ["O", "4e", 0, 0, 0.3032], ["O", "8g", 0, 0.5, 0.0974]], "relaxed_in": "r²SCAN", "starting_structure": "a calculated one from the Alexandria database"}, "ground_state": {"method": "r²SCAN", "program": "dft", "energy_above_hull_meV_per_atom": 36, "magnetic_order": "ferromagnetic", "kind_of_order_is_decided_in_this_method": false}, "notes_on_the_results": {"notes": ["The free electrons' plasma energy is 2.99 eV (3.7 across c and 0.3 along c). The plasmon is given for light polarised across c, where the crystal conducts best. That polarisation's ε₁ first rises through zero at 1.32 eV, but with an ε₂ of 2.4 that is too damped to count as a plasmon. With such a loss a zero counts only if its width is under a fifth of its energy, and this one's width is 0.26 eV, which depends on the assumed damping. That polarisation has no plasmon up to 24 eV. By axis, the lowest plasmons are: none under 8 eV (a zero at 1.32 eV is too damped) across c and 6.00 eV (a zero at 5.27 eV is too damped) along c.", "Up to 8 eV, the mean ε₂ of the transitions between bands has local peaks of 5.5 at 2.6 eV and 7.4 at 5.1 eV. For light polarised across c, the ε₂ of the transitions between bands is already over 1 at 0.3 eV, the lowest energy that is looked at, so no onset is given. But it falls under 1 higher up. Counting only energies below 5 eV, it stays there longest from 3.35 eV, and that stretch ends at 3.92 eV.", "At 633 nm, depending on the polarisation, it reflects 24% across c and 27% along c, a contrast of 4 points by the unrounded values.", "Between 0.5 and 5 eV, a small sphere of it in water absorbs with its most prominent peak at 1.14 eV, where its cross-section for each volume is 28 μm² per μm³ and ε is −3.0 + 2.8i for the polarisation that absorbs most. The sphere's plasmon needs ε₁ near −3.5 and a small ε₂.", "From 0.47 eV to 1.15 eV the crystal is hyperbolic: ε₁ is negative for one polarisation and positive for another, and in both larger in size than ε₂. The loss matters least at 0.68 eV, where ε is −22 + 4.4i across c and 6.0 + 0.36i along c. Its lower end is set by the positive ε₁, and just beyond it ε is 2.4 + 2.6i along c. Its upper end is set by the negative ε₁, and just beyond it ε is −2.7 + 2.7i across c.", "The remaining notes are on the crystal's structure and ground state.", "Another structure of this formula, one from the Materials Project in space group Ccce, lies 27 meV per atom below the crystal.", "The magnetic order is undecided, since the lowest states are too close to rank with confidence.", "The ground state leaves out spin–orbit coupling, which is strong on Rh, and can change or remove the moments, and with them the order and any gap."]}, "run_times": {"this_property": ["r²SCAN single point with independent-particle optics (12 atoms, 784 k-points, 392-point k-mesh for the optics, 131 bands, k·p interpolation between the k-points, spin-polarised): 38 s on 16 vCPUs (AMD EPYC)."]}}